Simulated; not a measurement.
{"formula": "Bi8Se3", "space_group": "R-3m", "property": "relaxed structure and formation energy", "method": {"name": "r²SCAN+rVV10", "program": "dft", "known_error": "On layered crystals in our tests, it missed measured formation enthalpies by 0.08 eV per atom and volumes by 1.9% on average. Its competing phases and elements may have used any of our builds. Put on one zero, their energies agreed within 0.13 meV per atom in nine of ten, but about one magnetic run in fifty ended in another state."}, "notes": ["A learned potential took the relaxation's first steps, and DFT finished it. No distortion of lower symmetry was looked for, except any that an order of spins or orbitals brings, so the crystal may be unstable against one.", "The hull is built from a list of measured and predicted phases of these elements, in the same method. Most of those were relaxed by a learned potential and then loosely by DFT, which in a few left the potential's cell as it was.", "Without spin–orbit coupling, which lowers free atoms of Tl, Pb, Bi and Po, the cohesive energy is too high.", "A label such as Bi1 counts that element's sites, in the structure's order.", "The formation energy is relative to rhombohedral Bi and trigonal Se.", "Our list of phases has no other structure of this formula, so none was compared."], "caution": "Some of these results are doubtful; see the notes after them.", "structure": {"cell": {"a": 4.368, "c": 64.606}, "sites": [["Bi", "6c", 0, 0, 0.0873], ["Bi", "6c", 0, 0, 0.1797], ["Bi", "6c", 0, 0, 0.3609], ["Bi", "6c", 0, 0, 0.4467], ["Se", "3a", 0, 0, 0], ["Se", "6c", 0, 0, 0.2833]], "relaxed_in": "r²SCAN+rVV10", "before_relaxation": {"source": "a calculated one, made by putting other elements into a structure from the Materials Project or the Crystallography Open Database and relaxing it with the learned potential PET-OMat", "space_group": "R-3m", "cell": {"a": 4.425, "c": 65.101}, "sites": [["Bi", "6c", 0, 0, 0.0875], ["Bi", "6c", 0, 0, 0.1794], ["Bi", "6c", 0, 0, 0.3609], ["Bi", "6c", 0, 0, 0.4469], ["Se", "3a", 0, 0, 0], ["Se", "6c", 0, 0, 0.2834]]}}, "values": {"formation_energy_eV_per_atom": -0.192, "energy_above_hull_meV_per_atom": 7, "cohesive_energy_eV_per_atom": 2.78, "band_gap_eV": 0.0, "states_at_fermi_level_per_eV_per_atom": null, "unenhanced_sommerfeld_coefficient_mJ_per_K2_per_mol_of_atoms": null, "density_g_per_cm3": 8.91, "volume_Å3_per_atom": 32.34, "magnetic_order": "none", "formation_energy_with_spin_orbit_eV_per_atom": -0.161, "band_gap_with_spin_orbit_eV": 0.0, "states_at_fermi_level_with_spin_orbit_per_eV_per_atom": null, "dimensions_of_bonding": 2, "is_polar": false, "nearest_neighbours_Å": {"Bi–Se": 2.91, "Bi–Bi": 3.03}, "neighbours": {"Bi1": "3 Bi at 3.03 Å and 3 Se at 3.49 Å", "Bi2": "6 Bi (3 at 3.03 and 3 at 3.62 Å) [octahedron, uneven bonds, angles 74 to 96°]", "Bi3": "6 Se (3 at 2.91 and 3 at 3.09 Å) [BiSe₆ octahedron, angles 86 to 97°]", "Bi4": "6 Bi (3 at 3.03 and 3 at 3.62 Å) [octahedron, uneven bonds, angles 74 to 96°]", "Se1": "6 Bi at 3.09 Å [SeBi₆ octahedron]", "Se2": "6 Bi (3 at 2.91 and 3 at 3.49 Å)"}, "lowest_mixture_of_other_formulas": [{"formula": "Bi", "share_of_atoms": 0.545}, {"formula": "Bi2Se3", "space_group": "R-3m", "share_of_atoms": 0.455, "formation_energy_eV_per_atom": -0.439, "structure_is_from": "the Materials Project"}], "energy_above_that_mixture_meV_per_atom": 7}, "notes_on_the_results": {"notes": ["The values with spin–orbit coupling rest on a further run, with no atom moved. All the others leave it out. In our tests on four compounds of Pb, formation energies lay 0.12 eV per atom below measured enthalpies on average without the coupling, and 0.03 below with it. Its states at the Fermi level have no value with spin–orbit coupling, since the further runs, on their own k-points, don't agree well enough with the ground state.", "Through its 3 Se, Bi1 shares edges with 3 Bi, and corners with 9 Bi (Bi–Se–Bi 78 to 166°). Through its 6 Se, Bi3 shares edges with 12 Bi, and corners with 6 Bi (Bi–Se–Bi 166 to 180°).", "The strongest bonds, judged by their lengths, form layers, and the shortest contact between those is Bi–Se at 3.49 Å.", "The relaxed crystal is itself among the listed phases, one from Alexandria.", "No moments survive from a start with parallel spins.", "It has no gap, as the valence and conduction bands overlap, by at least 0.04 eV.", "With spin–orbit coupling it has no gap, as the valence and conduction bands overlap by at least 0.15 eV. Without it there is none, as they overlap by at least 0.04 eV. The two overlaps come from different k-points, so a change in them needn't all be the coupling's.", "Its bands, in r²SCAN+rVV10, touch or overlap only slightly, and that functional can close a real gap.", "No value is given for the states at the Fermi level or the Sommerfeld coefficient, since the k-mesh may be too coarse for them."]}, "run_times": {"relaxation_and_ground_state": ["r²SCAN+rVV10 single point, 3 runs (11 atoms, 49 k-points): from 7 s (light settings) to 17 s (spin-polarised) on 4 vCPUs (AMD EPYC), summing to 34 s.", "r²SCAN+rVV10 relaxation, 3 runs (11 atoms): from 9 s (64 k-points, 7 steps) to 12 s (169 k-points, 5 steps) on 16 vCPUs (AMD EPYC), summing to 32 s.", "r²SCAN+rVV10 single point with band energies, 4 runs (11 atoms, 100 k-points): from 9 s (bands at 60 k-points) to 30 s (bands at 270 k-points) on 16 vCPUs (AMD EPYC), summing to 61 s.", "r²SCAN+rVV10 single point with density of states (11 atoms, 64 k-points, 512-point k-mesh for the density of states): 15 s on 16 vCPUs (AMD EPYC).", "r²SCAN+rVV10+SOC single point with density of states (11 atoms, 64 k-points, 512-point k-mesh for the density of states): 22 s on 16 vCPUs (AMD EPYC).", "r²SCAN+rVV10+SOC single point with band energies (11 atoms, 64 k-points, bands at 11 k-points): 14 s on 16 vCPUs (AMD EPYC).", "Together these used 41 vCPU-minutes."]}}